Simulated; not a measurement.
{"formula": "BaIrGa3", "space_group": "Imma", "property": "Bader charges", "method": {"name": "r²SCAN, with Bader's analysis of the density", "program": "our DFT code", "known_error": "In our tests on over 100 crystals, our DFT code's and VASP's mean charges of an element differed by 0.01 e in the median, and by about 0.3 e at most, in perchlorates, where our DFT code's match a calculation with all the electrons."}, "notes": ["Sites are numbered by element in the order of the structure's list, and are given only where an element's atoms differ by 0.05 e or more.", "A Bader charge is not an oxidation state: in a salt it's usually smaller, and in an alloy it also counts how the atoms share the space.", "Our own script averages the atoms' charges, and gives any maximum of the density on a bond between two like atoms of a non-metal or metalloid to those atoms.", "Electrons between the atoms, as in an electride, count as an atom's unless the density has a maximum there.", "The values leave out spin–orbit coupling."], "values": {"mean_charges_e": {"Ba": 1.21, "Ir": -1.44, "Ga": 0.08}, "charges_of_unlike_sites_e": {"Ga1": 0.01, "Ga2": 0.11}, "mean_basin_volumes_Å3": {"Ba": 27.1, "Ir": 26.2, "Ga": 19.2}}, "structure": {"cell": {"a": 6.267, "b": 9.711, "c": 7.294}, "sites": [["Ba", "4e", 0, 0.25, 0.4039], ["Ir", "4a", 0, 0, 0], ["Ga", "4e", 0, 0.25, 0.9189], ["Ga", "8g", 0.25, 0.5528, 0.25]], "relaxed_in": "r²SCAN", "starting_structure": "a calculated one from the Open Quantum Materials Database"}, "ground_state": {"method": "r²SCAN", "program": "our DFT code", "energy_above_hull_meV_per_atom": 0, "magnetic_order": "none"}, "run_times": {"this_property": ["Our DFT code, r²SCAN single point with Bader charges (10 atoms, 384 k-points): 49 s on 4 vCPUs (AMD EPYC)."]}}